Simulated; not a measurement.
{"formula": "Ca4Al2Si2O11", "space_group": "C2", "property": "band gap under pressure", "method": {"name": "r²SCAN, from cells of slightly less and more volume with the shape and atoms relaxed, at 0 K", "program": "dft", "known_error": "In our tests of r²SCAN on nine mostly stiff crystals without moments, the gap's dE/d ln V was on average 1.0 eV from the measured one and its dE/dP 7 meV per GPa, though a soft crystal's error per GPa can be many times that."}, "notes": ["The remaining notes are on the crystal's structure and ground state.", "The gap in r²SCAN is typically 20 to 30% too narrow, by our tests."], "structure": {"cell": {"a": 9.146, "b": 5.206, "c": 9.125, "beta": 109.52}, "sites": [["Ca", "2a", 0, 0, 0], ["Ca", "2b", 0, 0.5685, 0.5], ["Ca", "4c", 0.2382, 0.5061, 0.2215], ["Al", "4c", 0.1277, 0.507, 0.8793], ["Si", "4c", 0.1095, 0.0157, 0.3389], ["O", "2a", 0, 0.5334, 0], ["O", "4c", 0.0163, 0.7931, 0.7535], ["O", "4c", 0.0203, 0.2893, 0.2812], ["O", "4c", 0.1662, 0.9541, 0.5193], ["O", "4c", 0.2249, 0.2251, 0.9906], ["O", "4c", 0.2483, 0.9957, 0.2622]], "relaxed_in": "r²SCAN", "starting_structure": "a calculated one from the Materials Cloud three-dimensional crystals database, as copied in the data set Massive Atomic Diversity"}, "values": {"gap_slope_with_pressure_meV_per_GPa": 31.8, "gap_slope_with_log_volume_eV": -4.88, "least_direct_gap_slope_with_log_volume_eV": -4.81, "hydrostatic_bulk_modulus_GPa": 153}, "ground_state": {"method": "r²SCAN", "program": "dft", "energy_above_hull_meV_per_atom": 34, "band_gap_eV": 5.57, "magnetic_order": "none"}, "notes_on_the_results": {"notes": ["With 2% less and more volume (steps of 0.02 in ln V), and the shape and atoms relaxed, the pressure changes by +3.22 and −2.92 GPa, which is a bulk modulus of 153 GPa. Each 1% of volume changes a by 0.36%, b by 0.32% and c by 0.33%, and the angles too.", "The r²SCAN gap changes by +95 meV when squeezed and by −100 meV when stretched, so dE/d ln V is −4.88 eV and dE/dP is 31.8 meV per GPa.", "The least direct gap changes by +94 meV when squeezed and by −99 meV when stretched, so its dE/d ln V is −4.81 eV and its dE/dP is 31.4 meV per GPa."]}, "run_times": {"this_property": ["r²SCAN relaxation in a fixed cell, 7 runs (19 atoms, 192 k-points): from 13 s (2 steps) to 32 s (5 steps) on 16 vCPUs (AMD EPYC), summing to 2.9 min.", "r²SCAN single point with band energies, 3 runs (19 atoms, 64 k-points, bands at 61 k-points): 10 to 12 s each on 16 vCPUs (AMD EPYC), summing to 33 s.", "Together these used 54 vCPU-minutes."]}}